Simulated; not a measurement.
{"formula": "AuZrF6", "space_group": "P-1", "property": "Mössbauer parameters", "of": {"nucleus": "197Au"}, "method": {"name": "r²SCAN+rVV10", "program": "dft", "known_error": "Those of linear gold(I) were 11 to 38% too small, and those of square-planar gold(III) up to 1.9 mm/s off, most of all where the measured one is near zero. These runs use the DFT code's usual PAW data, as the ground state did."}, "notes": ["The hyperfine field rests on the calculated magnetic order, leaves out its orbital and dipolar parts, which can be as large, and isn't given as a value. It has hardly been tested at this nucleus, and may be several times off.", "Spin–orbit coupling is left out, which can move the gradients at and beside Au. In our tests it moved some heavy elements' by next to nothing, and Bi's in Bi₂Se₃ by over half.", "The gradients are those of the magnetic state, whose order, uneven filling of the orbitals or slight distortion can give a site a gradient or an asymmetry that the structure's symmetry forbids.", "The line was fitted to shifts from −1.47 to +2.45 mm/s, so one outside that range may be further off.", "The remaining notes are on the crystal's structure and ground state.", "Without a U, the gap in r²SCAN+rVV10 of a compound with moments on an open d shell can be several times too narrow.", "With spin–orbit coupling a gap in r²SCAN+rVV10 is usually too narrow, so it needn't be nearer the real one than the gap without.", "r²SCAN+rVV10 can choose the wrong magnetic order, or give one to a crystal that really has none."], "caution": "The crystal's structure or ground state is in some doubt; see the notes after the results.", "structure": {"cell": {"a": 4.904, "b": 5.193, "c": 5.762, "alpha": 86.44, "beta": 69.09, "gamma": 60.68}, "sites": [["Au", "1a", 0, 0, 0], ["Zr", "1g", 0, 0.5, 0.5], ["F", "2i", 0.1185, 0.1524, 0.2634], ["F", "2i", 0.2139, 0.2046, 0.7209], ["F", "2i", 0.4286, 0.4757, 0.2849]], "relaxed_in": "r²SCAN+rVV10", "starting_structure": "a calculated one from the Alexandria database"}, "values": {"sites": {"Au": {"isomer_shift_mm_per_s": null, "quadrupole_splitting_mm_per_s": -2.78, "Vzz_1e21_V_per_m2": -26.2, "asymmetry": 0.07, "Vzz_axis": "at 86° to its shortest bond (to F)", "contact_hyperfine_field_T": null}}}, "ground_state": {"method": "r²SCAN+rVV10", "program": "dft", "energy_above_hull_meV_per_atom": 143, "magnetic_order": "antiferromagnetic"}, "notes_on_the_results": {"notes": ["The parameters are for atoms at rest. Velocities are for the γ ray of 77.3 keV. The splitting has the sign of eQVzz, for the ground level's tabulated quadrupole moment Q of +547 mb (Stone, IAEA, INDC(NDS)-0833, 2021).", "At Au the isomer shift comes out as −6.25 mm/s.", "At Au the calculation gives a contact hyperfine field of size 165.9 T.", "By Löwdin's projections in the DFT code, Au's d orbitals hold 9.21 electrons, and dxy + dx²−y² − (dxz + dyz)/2 − dz² is −0.63, with z along the axis of Vzz. These counts move charge from anions to cations, so they compare only between sites with like neighbours, and to about 0.03 electron. A positive imbalance makes Vzz more positive, but uneven p orbitals, which aren't counted, often outweigh it.", "The isomer shift is against a source in Pt, from the density at the nucleus by a straight line that is fitted to the measured shifts of 12 sites. It misses those by nearly a fifth of their range, so the shift isn't given as a value.", "The remaining notes are on the crystal's structure and ground state.", "Learned potentials relaxed some other structures of this formula and put them higher, and DFT didn't calculate them, so one may still be lower."]}, "run_times": {"this_property": ["r²SCAN+rVV10 single point with electric field gradients (16 atoms, 160 k-points, spin-polarised): 53 s on 16 vCPUs (Intel Xeon).", "r²SCAN+rVV10 single point (16 atoms, 160 k-points, spin-polarised): 38 s on 16 vCPUs (AMD EPYC).", "Together these used 24 vCPU-minutes."]}}